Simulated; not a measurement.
{"material": "amorphous WO₃", "defect": "Cl in place of O", "method": "These results are calculated by density functional theory, in the hybrid HSE06 unless a key names another functional. The film is modelled by 6 periodic cells, with no surface, which were chosen from 7 for a low energy and a wide gap. First the learned potential PET-MAD-S 1.6 quenched them from the melt at about 70 K/ps, with springs to keep hot anions from pairing. r²SCAN then aged each by keeping whichever of over 100 local disturbances lowered it, and r²SCAN+rVV10 relaxed it to zero stress. Plain r²SCAN then relaxed its atoms once more. Each site is a random O atom of a cell. The film only relaxes about the defect, and isn't melted or annealed with it, so an impurity that was there during growth may be bonded otherwise. Our plane-wave PAW DFT code relaxed each charge at fixed volume and spin, first in r²SCAN (500 eV) from distorted starts and from the neighbouring charges' structures, and then in HSE06 (450 eV) from the best of those, at Γ. Spin–orbit coupling and zero-point motion are left out. Charged cells have Kumagai and Oba's correction, and vertical levels that of Gake et al., both in our own code, with the film's dielectric constants from perturbation theory in r²SCAN, at Γ in one to three of its cells.", "known_error": "In our tests, mostly on vacancies, H and main-group guests in oxides and nitrides, a site's thermodynamic level in HSE06 moved by 0.05 eV in VASP at the same structures (root mean square), by 0.2 in a cell four times as large, and by 0.2 with 60% more starts, which moved a mean of six sites by 0.1. Most hardly moved, and a few by 1 eV or more. Those starts moved HSE06's vertical levels by 0.4 eV, and formation energies in both HSE06 and r²SCAN by 0.2, apart from two sites in Si₃N₄. Where we compared them, HSE06's gaps of such cells lay from about 1.5 eV under measured ones (SiO₂ and AlN) to about 1 over (Nb₂O₅), so whether a level near an edge is in a real film's gap isn't settled.", "check_against_measurements": "In HSE06, eleven vertical levels in amorphous oxides were 0.9 eV from measured absorption, photoemission and detrapping energies (root mean square), which misses our bar of 0.6, though an absorption also has the attraction that these leave out. The error in a change was 1.2 eV, against 2.1 for predicting none. HSE06's thermodynamic levels in two silicate glasses failed against redox potentials in melts: under 80% of pairs were in order, and changes were worse than predicting none. A melt compensates each charge and these cells don't, and the errors follow the defect's charge, by about 1 eV for each unit.", "warnings": [], "definitions": "A level is the Fermi level at which two relaxed charges are equal in energy, whatever barrier lies between them. A vertical level keeps the atoms of its first charge, and has no attraction between electron and hole. Each method's edges are its own highest filled and lowest empty levels of the same cell with nothing added. They can be tail states, and they and the film's own traps can lie on the miscoordinated atoms that a fast quench leaves. U is the level at which a charge gains an electron less that at which it loses one. It is given only at sites where every carrier is on or beside the defect, so its mean needn't be the difference of the mean levels. A carrier counts as spread if under about half of it lies in a sphere of 15 atoms' volume. So small a cell can't hold a shallow, hydrogen-like state. A state with no unpaired electron is spin-restricted. Each method has its own state of each charge, which is the lowest that it found, except that one with a spread carrier has to be 0.7 eV lower to count, and one with a carrier trapped elsewhere 0.5 eV. Charges that weren't tried can be lower, as the film itself can trap further carriers. A bond is any contact within 0.45 Å of the covalent radii's sum that no third atom bridges at over 80°. Formation energies have the Fermi level at the method's own valence edge, and exchange atoms with Cl₂ molecules and O₂ molecules. They leave out what the glass itself gained, where undoing the defect shows a gain. An atom's spin or share is that in its Voronoi cell.", "charges_tried": ["+1", "0", "−1"], "site": "5 of 6", "place_angstrom": [5.14, 7.86, 8.94], "bonds_of_the_O_that_was_there_in_r2scan": "W at 1.75, W at 2.09 Å", "the_host_cells_atoms_by_number_of_bonds_in_r2scan": {"O": {"1": 19, "2": 59, "3": 2, "4": 1}, "W": {"4": 2, "5": 11, "6": 14}}, "structure_before_relaxing_made_from_the_r2scan_host": {"lattice_angstrom": [[13.374, -1.443, -0.63], [-1.447, 11.248, -0.849], [-0.595, -0.816, 14.211]], "positions_angstrom": {"O1": [7.93, -0.95, 10.58], "O2": [1.66, 8.28, 4.82], "O3": [2.89, 4.2, 7.18], "O4": [11.06, 7.32, 10.98], "O5": [3.67, 4.47, -1.03], "O6": [5.8, 1.0, 13.65], "O7": [8.21, 0.71, 8.37], "O8": [-0.3, 8.32, -0.33], "O9": [2.09, 5.77, 5.51], "O10": [-0.54, 13.14, 4.36], "O11": [12.19, 4.43, -0.32], "O12": [3.42, 1.21, 6.12], "O13": [3.46, 5.69, 9.43], "O14": [5.84, 3.75, 13.63], "O15": [7.84, 7.04, 8.69], "O16": [6.9, 5.35, 4.56], "O17": [5.08, 8.54, 5.08], "O18": [1.64, 6.69, -0.65], "O19": [-0.4, 6.8, 5.9], "O20": [3.27, 6.13, 12.15], "O21": [5.88, 5.68, 10.24], "O22": [7.92, 1.1, 1.67], "O23": [0.51, 3.39, 12.7], "O24": [0.62, 9.84, 10.34], "O25": [-3.66, 6.85, 10.05], "O26": [6.2, 7.37, 2.68], "O27": [7.21, 4.53, 8.21], "O28": [2.78, 0.08, 9.19], "O29": [3.03, 1.44, 2.77], "O30": [1.18, 8.39, 12.4], "O31": [1.45, 4.8, 10.67], "O32": [3.33, 8.43, 0.15], "O33": [3.04, 2.9, 9.39], "O34": [4.44, 5.93, 4.45], "O35": [-1.07, 6.34, 11.54], "O36": [5.82, 9.74, 0.2], "O37": [1.35, 10.52, 0.43], "O38": [5.23, 7.59, 11.85], "O39": [3.17, 3.33, 4.43], "O40": [10.3, -0.29, 13.79], "O41": [6.89, 9.04, 7.17], "O42": [3.28, 7.71, 6.97], "O43": [6.28, 10.46, 12.46], "O44": [9.88, 5.69, 12.91], "O45": [1.31, 8.28, 1.88], "O46": [0.8, 8.83, 7.28], "O47": [7.24, 1.49, 10.84], "O48": [0.71, 10.76, 3.5], "O49": [3.08, -0.27, 13.44], "O50": [-1.12, 8.32, 9.1], "O51": [8.71, 9.03, 11.07], "O52": [9.65, 8.48, 6.99], "O53": [9.69, 0.83, 11.44], "O54": [10.35, 3.34, 11.51], "O55": [5.92, 6.74, 6.68], "O56": [3.69, 9.47, 12.51], "O57": [5.3, 1.23, 9.15], "O58": [9.88, 8.29, 13.41], "O59": [4.44, -0.23, 11.14], "O60": [8.25, 2.56, 13.21], "O61": [5.25, 0.45, 1.33], "O62": [0.55, 3.44, 8.47], "O63": [4.39, 2.77, 0.71], "O64": [1.24, 6.07, 7.99], "O65": [1.91, 1.93, 0.27], "O66": [0.2, -0.36, 9.06], "O67": [4.63, 2.32, 11.52], "O68": [2.16, 1.4, 11.48], "O69": [-0.5, 0.79, 12.27], "O70": [8.54, 5.88, 6.47], "O71": [5.73, 7.0, 0.08], "O72": [8.07, 6.54, 11.33], "O73": [2.95, 8.22, 10.38], "O74": [3.34, 9.81, 3.1], "O75": [7.71, 7.84, 4.97], "O76": [8.01, 3.16, 5.9], "O77": [7.95, 3.98, 10.74], "O78": [5.28, 4.11, 6.17], "O79": [11.86, 4.17, 8.28], "O80": [4.6, 10.06, 7.61], "W81": [3.67, 4.66, 5.5], "W82": [8.65, 2.47, 11.57], "W83": [4.74, 2.51, 13.33], "W84": [8.14, 7.74, 6.88], "W85": [-2.12, 6.05, 13.2], "W86": [4.94, 8.34, 6.91], "W87": [11.49, 5.44, 9.33], "W88": [2.47, 1.43, 4.72], "W89": [1.18, 7.13, 6.41], "W90": [7.0, 0.33, 0.49], "W91": [0.9, 1.63, 12.73], "W92": [4.37, 6.98, 10.23], "W93": [9.6, 7.51, 11.92], "W94": [9.35, -0.67, 12.45], "W95": [2.31, 9.73, 11.35], "W96": [3.53, 1.15, 1.07], "W97": [1.75, 9.27, 3.33], "W98": [6.15, 7.06, 4.34], "W99": [7.21, 4.58, 6.31], "W100": [3.75, 1.37, 10.01], "W101": [1.88, 4.44, 8.73], "W102": [7.6, 5.56, 9.77], "W103": [1.95, 4.88, 12.42], "W104": [5.0, 8.32, -0.67], "W105": [-0.01, 9.82, 8.62], "W106": [1.42, 8.78, -0.11], "W107": [7.07, 0.12, 9.47], "Cl108": [5.14, 7.86, 8.94]}}, "gap_in_hse06_ev": 3.59, "gap_in_r2scan_ev": 2.62, "levels": [{"charges": "+1/0", "above_valence_edge_in_hse06_ev": 3.07, "below_conduction_edge_in_hse06_ev": 0.52, "above_valence_edge_in_r2scan_ev": 2.4, "notes_on_hse06": ["Here the spin changes on the atoms beside the Cl, and hardly on the Cl itself."]}, {"charges": "0/−1", "above_valence_edge_in_hse06_ev": 3.25, "below_conduction_edge_in_hse06_ev": 0.34, "above_valence_edge_in_r2scan_ev": 2.49, "notes_on_hse06": ["Here a carrier lies mainly on the film's atoms beyond the defect's first neighbours at charge −1, in a trap that the film has anyway or that the defect made."]}], "vertical_levels": [{"from_charge": "0", "to_charge": "+1", "above_valence_edge_in_hse06_ev": 2.04, "below_conduction_edge_in_hse06_ev": 1.55}], "gained_by_the_glass_itself_in_hse06_ev": 0.14, "states_in_hse06": [{"charge": "+1", "unpaired_electrons": 0, "lowest_of_the_charges_tried_at_fermi_levels": "below 3.07 eV", "formation_energy_in_hse06_ev": -0.88, "formation_energy_in_r2scan_ev": 0.0, "correction_included_in_hse06_ev": 0.13, "bonds_of_the_added_Cl": "W at 2.33, W at 3.06 Å", "other_minima": [{"uncorrected_energy_over_this_in_hse06_ev": 0.46, "unpaired_electrons": 0}], "unpaired_electrons_tried_in_either_method": [0], "starts": {"HSE06": 3, "r²SCAN": 10}, "largest_force_ev_per_angstrom": 0.027, "relaxed_positions_of_atoms_that_moved_over_0.15_angstrom": {"O1": [8.97, 0.64, 7.19], "O2": [1.52, 8.27, 4.76], "O3": [3.33, 4.33, 7.25], "O4": [10.45, 8.05, 13.36], "O6": [5.65, 1.0, 13.96], "O7": [6.88, 2.3, 7.06], "O8": [-0.44, 8.25, -0.47], "O9": [2.6, 5.98, 5.6], "O10": [-0.62, 13.21, 4.49], "O11": [12.34, 4.32, -0.33], "O13": [3.85, 5.68, 9.69], "O14": [5.68, 3.73, 13.84], "O15": [8.06, 7.15, 8.54], "O16": [7.19, 5.12, 4.55], "O17": [5.32, 8.42, 4.49], "O19": [-0.02, 6.51, 6.08], "O21": [6.25, 6.08, 10.24], "O22": [7.47, 1.11, 2.17], "O25": [-3.48, 6.73, 9.64], "O26": [6.77, 6.82, 2.44], "O27": [7.41, 4.62, 8.14], "O29": [2.73, 1.51, 2.78], "O31": [1.59, 4.95, 10.63], "O32": [3.12, 8.54, 0.22], "O33": [3.1, 2.91, 9.53], "O34": [4.72, 5.73, 4.18], "O35": [-1.38, 6.22, 11.54], "O36": [5.58, 9.76, 0.5], "O37": [1.06, 10.57, 0.33], "O38": [5.32, 7.46, 12.22], "O40": [10.48, -0.01, 14.23], "O41": [7.06, 9.07, 6.88], "O42": [3.53, 8.27, 6.72], "O43": [6.28, 10.65, 13.05], "O44": [9.77, 5.43, 13.25], "O45": [1.08, 8.4, 1.83], "O47": [7.94, 1.31, 9.64], "O48": [0.58, 10.83, 3.55], "O50": [-0.91, 8.14, 9.17], "O51": [8.35, 8.94, 11.88], "O52": [9.81, 8.4, 6.68], "O53": [9.39, 0.5, 11.68], "O54": [10.15, 3.07, 11.76], "O55": [5.89, 6.92, 6.49], "O58": [7.87, 7.32, 14.07], "O60": [7.45, 2.18, 12.39], "O61": [4.93, 0.45, 1.47], "O62": [0.87, 3.67, 8.25], "O63": [4.11, 2.77, 0.71], "O64": [1.78, 6.25, 8.08], "O65": [1.7, 1.86, 0.17], "O66": [0.19, -0.54, 9.2], "O67": [4.61, 2.19, 11.65], "O68": [1.98, 1.36, 11.54], "O69": [-0.74, 0.97, 12.15], "O71": [5.3, 6.97, 0.44], "O72": [8.77, 6.43, 11.08], "O73": [3.04, 8.17, 10.48], "O74": [3.15, 9.83, 3.1], "O75": [7.88, 7.66, 4.77], "O76": [8.8, 3.3, 5.77], "O77": [8.06, 3.9, 10.47], "O78": [5.54, 4.05, 5.98], "O79": [12.13, 3.88, 8.21], "O80": [5.09, 10.55, 6.57], "W81": [3.95, 4.65, 5.44], "W82": [8.55, 2.3, 11.13], "W83": [4.65, 2.48, 13.45], "W84": [8.29, 7.7, 6.66], "W85": [-2.26, 5.89, 13.27], "W86": [5.2, 8.6, 6.27], "W87": [11.64, 5.19, 9.14], "W88": [2.35, 1.48, 4.81], "W89": [1.46, 7.17, 6.47], "W90": [6.77, 0.35, 0.86], "W91": [0.7, 1.7, 12.68], "W92": [4.44, 7.04, 10.61], "W93": [9.02, 7.3, 12.82], "W94": [9.37, -0.6, 13.11], "W96": [3.24, 1.17, 1.12], "W97": [1.56, 9.31, 3.32], "W98": [6.44, 6.74, 4.07], "W99": [7.56, 4.3, 6.26], "W101": [2.24, 4.49, 8.73], "W102": [7.86, 5.71, 9.62], "W104": [4.83, 8.32, -0.41], "W106": [1.22, 8.81, -0.14], "W107": [7.46, 0.86, 7.87], "Cl108": [5.52, 8.65, 9.32]}}, {"charge": "0", "unpaired_electrons": 1, "carriers": "on or beside the defect", "lowest_of_the_charges_tried_at_fermi_levels": "above 3.07 eV and below 3.25 eV", "formation_energy_in_hse06_ev": 2.19, "formation_energy_in_r2scan_ev": 2.41, "bonds_of_the_added_Cl": "W at 2.35, W at 2.88 Å", "atoms_with_most_spin": [{"atom": "W92", "spin": 0.66, "from_the_added_atom_angstrom": 2.3, "bonds": "O at 1.74, O at 1.94, O at 1.96, O at 2.04, O at 2.13, Cl at 2.35 Å"}], "other_minima": [{"uncorrected_energy_over_this_in_hse06_ev": 0.37, "unpaired_electrons": 1}], "unpaired_electrons_tried_in_either_method": [1], "starts": {"HSE06": 3, "r²SCAN": 10}, "largest_force_ev_per_angstrom": 0.019, "relaxed_positions_of_atoms_that_moved_over_0.15_angstrom": {"O1": [8.91, 0.63, 7.34], "O3": [3.21, 4.25, 7.21], "O4": [10.47, 8.0, 13.34], "O6": [5.65, 1.04, 13.94], "O7": [6.8, 2.26, 7.14], "O8": [-0.41, 8.2, -0.4], "O9": [2.51, 5.94, 5.58], "O11": [12.33, 4.27, -0.29], "O13": [3.77, 5.74, 9.5], "O14": [5.67, 3.77, 13.79], "O15": [8.03, 7.08, 8.56], "O16": [7.11, 5.07, 4.57], "O17": [5.31, 8.4, 4.59], "O19": [-0.1, 6.58, 6.02], "O21": [6.22, 5.97, 10.3], "O22": [7.5, 1.19, 2.15], "O23": [0.47, 3.51, 12.55], "O25": [-3.5, 6.69, 9.68], "O26": [6.69, 6.81, 2.49], "O27": [7.37, 4.55, 8.18], "O29": [2.69, 1.48, 2.72], "O31": [1.57, 4.92, 10.59], "O32": [3.15, 8.53, 0.16], "O34": [4.66, 5.74, 4.24], "O35": [-1.36, 6.25, 11.56], "O36": [5.61, 9.82, 0.52], "O37": [1.08, 10.51, 0.4], "O38": [5.27, 7.62, 12.18], "O40": [10.44, -0.04, 14.28], "O41": [7.1, 9.03, 6.89], "O42": [3.51, 8.18, 6.77], "O43": [6.26, 10.67, 13.02], "O44": [9.78, 5.39, 13.25], "O47": [7.86, 1.29, 9.76], "O50": [-0.95, 8.14, 9.19], "O51": [8.34, 8.91, 11.92], "O52": [9.82, 8.28, 6.71], "O53": [9.43, 0.47, 11.69], "O54": [10.23, 3.05, 11.74], "O55": [5.9, 6.88, 6.56], "O56": [3.64, 9.57, 12.66], "O58": [7.9, 7.27, 14.1], "O60": [7.6, 2.21, 12.54], "O61": [4.96, 0.49, 1.5], "O62": [0.8, 3.55, 8.28], "O63": [4.13, 2.79, 0.72], "O64": [1.64, 6.16, 8.04], "O65": [1.68, 1.95, 0.16], "O66": [0.15, -0.54, 9.19], "O69": [-0.7, 0.95, 12.12], "O71": [5.43, 7.04, 0.35], "O72": [8.74, 6.41, 11.1], "O73": [2.97, 8.21, 10.55], "O74": [3.18, 9.83, 3.09], "O75": [7.87, 7.59, 4.81], "O76": [8.68, 3.21, 5.75], "O77": [8.08, 3.86, 10.52], "O78": [5.46, 4.01, 6.0], "O79": [12.12, 3.88, 8.23], "O80": [5.06, 10.5, 6.69], "W81": [3.87, 4.61, 5.44], "W82": [8.6, 2.27, 11.2], "W84": [8.27, 7.63, 6.7], "W85": [-2.21, 5.88, 13.3], "W86": [5.19, 8.55, 6.39], "W87": [11.62, 5.18, 9.17], "W89": [1.4, 7.16, 6.47], "W90": [6.74, 0.41, 0.87], "W91": [0.71, 1.72, 12.64], "W92": [4.46, 6.96, 10.53], "W93": [9.02, 7.27, 12.83], "W94": [9.36, -0.62, 13.13], "W96": [3.25, 1.2, 1.02], "W98": [6.39, 6.72, 4.13], "W99": [7.48, 4.24, 6.28], "W101": [2.15, 4.43, 8.72], "W102": [7.84, 5.63, 9.66], "W104": [4.9, 8.41, -0.45], "W106": [1.26, 8.8, -0.11], "W107": [7.37, 0.84, 7.99], "Cl108": [5.49, 8.64, 9.25]}}, {"charge": "−1", "unpaired_electrons": 2, "carriers": "some trapped elsewhere in the film", "lowest_of_the_charges_tried_at_fermi_levels": "above 3.25 eV", "formation_energy_in_hse06_ev": 5.44, "formation_energy_in_r2scan_ev": 4.9, "correction_included_in_hse06_ev": -0.08, "bonds_of_the_added_Cl": "W at 2.36, W at 2.81 Å", "atoms_with_most_spin": [{"atom": "W92", "spin": 0.66, "from_the_added_atom_angstrom": 2.4, "bonds": "O at 1.74, O at 1.93, O at 1.94, O at 2.07, O at 2.12, Cl at 2.36 Å"}, {"atom": "W96", "spin": 0.49, "from_the_added_atom_angstrom": 7.3, "bonds": "O at 1.82, O at 1.88, O at 1.93, O at 1.95, O at 2.01, O at 2.02 Å"}, {"atom": "W90", "spin": 0.14, "from_the_added_atom_angstrom": 5.5, "bonds": "O at 1.68, O at 1.85, O at 1.92, O at 1.95, O at 2.02, O at 2.33 Å"}, {"atom": "W106", "spin": 0.1, "from_the_added_atom_angstrom": 6.9, "bonds": "O at 1.78, O at 1.80, O at 1.84, O at 1.92, O at 2.06, O at 2.14 Å"}], "other_minima": [{"uncorrected_energy_over_this_in_hse06_ev": 0.14, "unpaired_electrons": 0}, {"uncorrected_energy_over_this_in_hse06_ev": 0.39, "unpaired_electrons": 2}, {"uncorrected_energy_over_this_in_hse06_ev": 0.53, "unpaired_electrons": 0, "carriers": "on or beside the defect"}, {"uncorrected_energy_over_this_in_hse06_ev": 0.85, "unpaired_electrons": 0, "carriers": "on or beside the defect"}, {"uncorrected_energy_over_this_in_hse06_ev": 1.54, "unpaired_electrons": 2, "carriers": "some away from the defect"}], "unpaired_electrons_tried_in_either_method": [0, 2], "starts": {"HSE06": 8, "r²SCAN": 23}, "largest_force_ev_per_angstrom": 0.029, "relaxed_positions_of_atoms_that_moved_over_0.15_angstrom": {"O1": [8.87, 0.65, 7.33], "O3": [3.2, 4.28, 7.21], "O4": [10.51, 7.99, 13.28], "O5": [3.7, 4.58, -1.15], "O6": [5.7, 0.96, 13.86], "O7": [6.76, 2.27, 7.13], "O8": [-0.42, 8.15, -0.36], "O9": [2.46, 5.95, 5.58], "O11": [12.23, 4.23, -0.31], "O13": [3.77, 5.73, 9.48], "O14": [5.68, 3.69, 13.96], "O15": [8.04, 7.1, 8.52], "O16": [7.06, 5.13, 4.53], "O17": [5.26, 8.45, 4.62], "O19": [-0.14, 6.61, 6.04], "O21": [6.2, 5.98, 10.23], "O22": [7.56, 1.1, 2.15], "O23": [0.51, 3.55, 12.59], "O25": [-3.51, 6.71, 9.67], "O26": [6.59, 6.91, 2.48], "O27": [7.36, 4.58, 8.13], "O29": [2.72, 1.48, 2.74], "O31": [1.58, 4.94, 10.59], "O32": [3.18, 8.55, 0.2], "O34": [4.61, 5.8, 4.25], "O35": [-1.35, 6.27, 11.55], "O36": [5.63, 9.75, 0.45], "O37": [1.12, 10.47, 0.42], "O38": [5.3, 7.62, 12.1], "O40": [10.43, 0.01, 14.27], "O41": [7.09, 9.06, 6.87], "O42": [3.49, 8.18, 6.79], "O43": [6.28, 10.63, 12.98], "O44": [9.74, 5.4, 13.19], "O45": [1.14, 8.28, 1.89], "O47": [7.84, 1.34, 9.75], "O48": [0.53, 10.77, 3.49], "O50": [-0.95, 8.14, 9.18], "O51": [8.39, 8.94, 11.88], "O52": [9.8, 8.33, 6.65], "O53": [9.41, 0.51, 11.67], "O54": [10.24, 3.09, 11.65], "O55": [5.89, 6.9, 6.55], "O58": [7.94, 7.33, 14.09], "O60": [7.64, 2.3, 12.55], "O61": [5.01, 0.49, 1.49], "O62": [0.79, 3.57, 8.29], "O63": [4.11, 2.81, 0.65], "O64": [1.61, 6.18, 8.04], "O65": [1.65, 1.93, 0.14], "O66": [0.12, -0.54, 9.22], "O68": [2.01, 1.39, 11.54], "O69": [-0.74, 1.01, 12.13], "O71": [5.44, 6.98, 0.27], "O72": [8.7, 6.45, 11.07], "O74": [3.16, 9.84, 3.09], "O75": [7.83, 7.65, 4.78], "O76": [8.62, 3.23, 5.71], "O77": [8.05, 3.9, 10.48], "O78": [5.44, 4.04, 5.98], "O79": [12.11, 3.88, 8.22], "O80": [5.02, 10.51, 6.71], "W81": [3.83, 4.64, 5.44], "W82": [8.61, 2.32, 11.19], "W83": [4.68, 2.43, 13.49], "W84": [8.26, 7.67, 6.67], "W85": [-2.21, 5.91, 13.31], "W86": [5.16, 8.58, 6.42], "W87": [11.62, 5.2, 9.16], "W89": [1.37, 7.18, 6.48], "W90": [6.76, 0.35, 0.88], "W91": [0.7, 1.73, 12.66], "W92": [4.42, 6.99, 10.5], "W93": [9.03, 7.3, 12.79], "W94": [9.37, -0.6, 13.11], "W96": [3.24, 1.11, 1.04], "W97": [1.58, 9.29, 3.32], "W98": [6.34, 6.78, 4.12], "W99": [7.44, 4.3, 6.24], "W101": [2.15, 4.44, 8.73], "W102": [7.82, 5.65, 9.63], "W104": [4.89, 8.35, -0.52], "W107": [7.34, 0.87, 7.99], "Cl108": [5.48, 8.67, 9.21]}}]}